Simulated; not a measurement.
{"formula": "KAgTiBr6", "space_group": "P-31c", "property": "refractive index and optical absorption", "method": {"name": "r²SCAN+rVV10 by independent particles, moved to HSE06's gap, without excitons, local fields, phonons or spin–orbit coupling", "program": "dft", "known_error": "In our tests on 54 crystals with direct gaps over 1.2 eV, it missed the refractive index measured below the gap by 3% on average, while Abbe numbers were about a quarter too high, and absorption near the edge was often only half the measured."}, "notes": ["The onsets share the error of HSE06's gap. In our tests on nine compounds of Cu with an early transition metal, HSE06 was usually too wide, by 0.3 eV on average, and in two such oxides of Ag it was within 0.25.", "The remaining notes are on the crystal's structure and ground state.", "r²SCAN+rVV10 puts Cu's and Ag's filled d levels too high, so such a compound's gap is typically 1 to 2 eV too narrow, and can close."], "values": {"refractive_index_at_long_wavelengths": 2.09, "electronic_permittivity": 4.37, "refractive_index_at_589_nm": 2.74, "refractive_index_at_589_nm_by_polarisation": {"across c": 2.95, "along c": 2.25}, "birefringence_at_long_wavelengths": 0.112, "birefringence_at_589_nm": 0.707, "abbe_number": null, "onset_of_direct_absorption_at_1_per_μm_eV": 2.09, "onset_above_band_gap_eV": 0.02, "onset_of_direct_absorption_at_10_per_μm_eV": 2.19, "direct_absorption_at_589_nm_per_μm": 1.6, "efficiency_of_an_ideal_solar_cell_0.5_μm_thick_by_direct_absorption_percent": 16.1}, "structure": {"cell": {"a": 7.085, "c": 13.074}, "sites": [["K", "2b", 0, 0, 0], ["Ag", "2c", "1/3", "2/3", 0.25], ["Ti", "2d", "2/3", "1/3", 0.25], ["Br", "12i", 0.0339, 0.3906, 0.6374]], "relaxed_in": "r²SCAN+rVV10", "starting_structure": "a calculated one from the Alexandria database"}, "ground_state": {"method": "r²SCAN+rVV10", "program": "dft", "energy_above_hull_meV_per_atom": 57, "magnetic_order": "none"}, "notes_on_the_results": {"notes": ["Every transition is moved up by 0.97 eV, which makes the least direct gap 2.08 eV, as in HSE06. That is also its band gap.", "The transition across r²SCAN+rVV10's least direct gap, at Γ, is weak: its Kane energy 2|p|²/m is 0.17 eV, as a mean over polarisations (0.26 across c and 0.00 along c). That is summed over the 4 transitions within about 0.03 eV of the lowest. The first transition at that point whose mean Kane energy is 1 eV or more lies 1.23 eV higher.", "Some polarisation reaches 1 per μm at 2.09 eV, and at 2.20 eV all of them do, a spread of 0.12 eV. By axis, it is first reached at 2.09 eV across c and 2.20 eV along c.", "Up to 9 eV, the mean ε₂, smoothed by 0.1 eV, has 5 peaks, of which the lowest in energy and the most prominent are 3.9 at 2.3 eV, 3.9 at 3.2 eV, 3.5 at 5.3 eV and 3.6 at 7.2 eV.", "Light of 589 nm lies above the direct gap, so the index there is the real part of a complex one, which we haven't tested and which can change fast with the wavelength. The mean index doesn't rise from 656 nm to 486, where it is 2.37 and 1.73, so it has no Abbe number.", "Sunlight (AM1.5G) offers 13.0 mA/cm² above the band gap of 2.08 eV, of which a film 500 nm thick on a mirror, with no reflection at its front, absorbs 9.9. With only the radiative loss of a perfect absorber with that gap, a film's efficiency would be 16.1%."]}, "run_times": {"this_property": ["HSE06 single point with band energies (18 atoms, 32 k-points, bands at 2 k-points): 36 s on 32 vCPUs (Intel Xeon).", "r²SCAN+rVV10 single point with independent-particle optics (18 atoms, 48 k-points, 191 bands, k·p interpolation between the k-points): 2.1 min on 4 vCPUs (Intel Xeon).", "r²SCAN+rVV10 single point with independent-particle optics (18 atoms, 48 k-points, 1 k-point for the optics, 40 empty bands): 70 s on 4 vCPUs (Intel Xeon).", "Together these used 32 vCPU-minutes."]}}